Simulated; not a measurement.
{"formula": "LaNi2Cu", "space_group": "R3m", "property": "orbital make-up of the electronic states", "method": {"name": "r²SCAN, with Löwdin's projections of the states", "program": "our DFT code", "known_error": "In our tests on 61 crystals, our DFT code and VASP agreed within 0.05 eV on a centre and 1 point on a share nine times in ten, but another choice of orbitals often changes a share by 10 to 60% of itself, and typically moves a centre by 0.1 eV, or by 0.3 for an early metal's d and 0.7 for a metal's p."}, "notes": ["Our DFT code projects the states on free atoms' orbitals, made orthogonal by Löwdin's method, and our own script averages over energy, so counts and shares are approximate.", "A shell's centre is the mean energy of the middle 80% of its filled states, over all its element's atoms, and its marks are the means around their 10% and 90% points. Its count includes its share of the bonds, so a formally empty shell has one too.", "Energies are from the Fermi level, and states are counted down to −12 eV, or −17 for La 5d. A shell may have gaps between its marks, so its centre is a mean and needn't be a level. Weight in a distant band can pull a mark far out, and the centre too.", "Densities of states are of both spins, and are converged to about 5%, except beside narrow peaks and in dips. Those at the Fermi level are averaged over about 0.1 eV, so beside a steep edge they take in its tail.", "The rest of the states lies in shells that aren't named, such as most elements' outer s, or in no orbital, as between the atoms. Most metals' empty p shells aren't projected on, so their neighbours' counts and shares take in part of that weight.", "The d shell of La is wide enough to take in part of the neighbours' states, so its weight in the filled states and at the Fermi level can be too high.", "The f shell of La is empty in the free atom, so its count is mixed in from other states, and its weight in the filled states and at the Fermi level depends much on the projection."], "caution": "The crystal's structure or ground state is in some doubt; see the notes after the results.", "values": {"filled_shells": {"La 5d": {"electrons_per_atom": 2.3, "centre_eV": -2.53, "lower_mark_eV": -4.9, "upper_mark_eV": -0.5}, "La 4f": {"electrons_per_atom": 0.2, "centre_eV": -1.98, "lower_mark_eV": -3.9, "upper_mark_eV": -0.5}, "Ni 3d": {"electrons_per_atom": 8.9, "centre_eV": -1.75, "lower_mark_eV": -3.3, "upper_mark_eV": -0.6}, "Cu 3d": {"electrons_per_atom": 9.7, "centre_eV": -3.46, "lower_mark_eV": -4.2, "upper_mark_eV": -1.9}}, "states_at_the_fermi_level_per_eV_per_atom": 0.7, "mean_states_per_eV_per_atom_in_ranges_from_the_fermi_level": {"−1.5 to 0 eV": 1.36, "−0.3 to 0 eV": 1.1, "0 to 0.3 eV": 0.63, "0 to 1.5 eV": 0.79}, "shares_at_the_fermi_level_percent": {"Ni 3d": 53, "La 5d": 24, "Cu 3d": 3, "La 4f": 2, "the rest": 18}, "states_at_the_fermi_level_per_eV_per_atom_of_its_element": {"La 5d": 0.67, "La 4f": 0.051, "Ni 3d": 0.74, "Cu 3d": 0.098}}, "structure": {"cell": {"a": 4.11, "c": 14.366}, "sites": [["La", "3a", 0, 0, 0], ["Ni", "3a", 0, 0, 0.1926], ["Ni", "3a", 0, 0, 0.5064], ["Cu", "3a", 0, 0, 0.8054]], "relaxed_in": "r²SCAN", "starting_structure": "a calculated one from the Alexandria database"}, "ground_state": {"method": "r²SCAN", "program": "our DFT code", "energy_above_hull_meV_per_atom": 55, "magnetic_order": "none"}, "notes_on_the_results": {"notes": ["Within 1.5 eV of the Fermi level the density of states, per eV and atom and averaged over about 0.1 eV, is highest (2.40) at −0.85 eV. It stays above half of that from −2.58 to −0.68 eV, which reaches beyond those 1.5 eV. Within 1.5 eV of the Fermi level it is lowest (0.62) at +0.25 eV.", "The remaining notes are on the crystal's structure and ground state.", "Another structure of this formula, one from Alexandria in space group R-3m, lies 41 meV per atom below the crystal."]}, "run_times": {"this_property": ["Our DFT code, r²SCAN single point with density of states (4 atoms, 10×10×10 k-mesh, 19×19×19 k-mesh for the density of states): 98 s on 4 vCPUs (Intel Xeon)."]}}